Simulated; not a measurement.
{"formula": "GeSb4Se7", "space_group": "P-3m1", "property": "point defect", "of": {"defect": "Se vacancy", "site": ["Se", "2d", "1/3", "2/3", 0.6521]}, "method": {"name": "HSE06 supercell at one k-point, with the atoms held where r²SCAN+rVV10 left them after a search in PBEsol, and corrected for its size", "program": "VASP 6.6.1, with our DFT code for the band gap and the permittivities, and pydefect 0.10.1 for the correction", "known_error": "Seven anion vacancies' levels were 0.5 eV from measured ones on average."}, "notes": ["The remaining notes are on the crystal's structure and ground state.", "The ground state's two gaps alone don't show whether spin–orbit coupling has inverted the bands."], "caution": "Some of these results are doubtful; see the notes after them.", "values": {"host_band_gap_eV": 0.39, "stable_charges": null, "transition_levels": [{"charges": "+2/+1", "above_valence_band_eV": null, "below_conduction_band_eV": null}, {"charges": "+1/0", "above_valence_band_eV": null, "below_conduction_band_eV": null}]}, "structure": {"cell": {"a": 4.017, "c": 22.573}, "sites": [["Ge", "1a", 0, 0, 0], ["Sb", "2d", "1/3", "2/3", 0.1544], ["Sb", "2d", "1/3", "2/3", 0.4166], ["Se", "1b", 0, 0, 0.5], ["Se", "2c", 0, 0, 0.2228], ["Se", "2d", "1/3", "2/3", 0.6521], ["Se", "2d", "1/3", "2/3", 0.9298]], "relaxed_in": "r²SCAN+rVV10", "starting_structure": "a calculated one from the Alexandria database"}, "ground_state": {"method": "r²SCAN+rVV10", "program": "our DFT code", "energy_above_hull_meV_per_atom": 25, "magnetic_order": "none"}, "notes_on_the_results": {"notes": ["Charges from +2 to 0 were calculated, in a supercell of 84 atoms whose images lie 10.6 Å apart. There, at one mean-value k-point, away from Γ, VASP relaxed nine defect structures with PBEsol, and then, with r²SCAN+rVV10, the best at each charge that the defect held. A relaxation stops, often at its first step in the second functional, once it is predicted to gain under 4 meV more in the first or 8 meV in the second, and that gain is counted. One that runs out of steps may have up to 50 meV left. The size correction (after Kumagai and Oba) uses a static permittivity taken as 19 to over 200 by axis. In our DFT code's perturbation theory with r²SCAN a polar vibration is too near zero in frequency to fix the permittivity, and that vibration is taken as real and very soft. That functional gives this crystal a direct gap of only 0.25 eV, so the permittivity is a rough one, from a coarse k-mesh that avoids the points of high symmetry. Of three sites it is on the one that is lowest at a charge of +2, by 0.06 and 0.16 eV in PBEsol. Its other charges were started only there, and on another site its levels may differ. Of the four sites that Se has, only three were calculated.", "VASP then ran HSE06 on two of the defect's structures and on the perfect cell, with the atoms held. Those are the states that were stable in r²SCAN or might become so, and the hybrid hasn't tested any other charge. The valence-band top is the perfect cell's highest level, moved by r²SCAN's step from its k-point to the true top, and the gap of 0.4 eV is HSE06's by our DFT code. These values leave out spin–orbit coupling, which narrows the ground state's gap by 0.10 eV.", "As the Fermi level rises through the gap, the defect's charge seems to go from +2 to +1, then 0. (+2/+1) isn't settled: at a charge of +1, not every starting structure settled in the search for a distortion that traps its electron. (+1/0) isn't settled: at a charge of +1, not every starting structure settled in the search for a distortion that traps its electron. It isn't known whether the defect can turn negative.", "Counting from the valence-band top, the study from r²SCAN+rVV10's energies, in the same gap, has (+2/0) unsettled at 0.25 eV.", "At a charge of +2, its 3 nearest Sb (at first 2.79 Å away) move about 0.1 Å outwards.", "The remaining notes are on the crystal's structure and ground state.", "In r²SCAN+rVV10, a gap as narrow as this crystal's is often half the real one, or less."]}, "run_times": {"this_property": ["Our DFT code, r²SCAN single point, 2 runs (12 atoms): 6 s (36 k-points) and 10 s (162 k-points) on 4 vCPUs (AMD EPYC).", "Our DFT code, r²SCAN single point with band energies (12 atoms, 144 k-points, bands at 71 k-points): 12 s on 16 vCPUs (AMD EPYC).", "Our DFT code, r²SCAN single point with band energies, 3 runs (12 atoms): from 10 s (144 k-points, bands at 3 k-points) to 12 s (98 k-points, bands at 4 k-points) on 4 vCPUs (AMD EPYC), summing to 34 s.", "Our DFT code, HSE06 single point with band energies, 3 runs (12 atoms, 98 k-points): from 2.8 min (bands at 4 k-points) to 3.8 min (bands at 5 k-points) on 16 vCPUs (AMD EPYC), summing to 10 min.", "Our DFT code, r²SCAN DFPT permittivity and Born charges with their ground state (12 atoms, 36 k-points): 2.8 min on 16 vCPUs (AMD EPYC).", "Our DFT code, r²SCAN DFPT Γ-point phonons with their ground state (12 atoms, 36 k-points): 11 min on 16 vCPUs (AMD EPYC).", "pydefect, finite-size charge corrections, 8 runs: 4 to 5 s each on 4 vCPUs (AMD EPYC), summing to 36 s.", "Its runs, timed or not, include those on the perfect crystal, and the semilocal search for the defect's structures."]}}